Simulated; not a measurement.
{"formula": "LiBaSbSe3", "space_group": "Pbam", "property": "electric field gradients and quadrupole couplings", "method": {"name": "r²SCAN+rVV10", "program": "dft", "known_error": "In our tests on 74 crystals, 83 quadrupole couplings of various elements lay typically 10% from the measured ones, and within 25% four times in five, though small ones can be far off."}, "notes": ["The gradients are for atoms at rest. Vzz is the tensor's principal value of largest size. A coupling is the size of eQVzz/h, for the isotope's tabulated quadrupole moment Q (Stone, IAEA, INDC(NDS)-0833, 2021). A site's number counts its element's sites in the structure's order.", "Spin–orbit coupling is left out, which can move the gradients at and beside Sb. In our tests it moved some heavy elements' by next to nothing, and Bi's in Bi₂Se₃ by over half.", "The remaining notes are on the crystal's structure and ground state.", "The gap in r²SCAN+rVV10 is typically 20 to 30% too narrow, by our tests."], "caution": "Some of these results are doubtful; see the notes after them.", "values": {"sites": {"Li": {"Vzz_1e21_V_per_m2": 0.07, "asymmetry": 0.96, "isotope": "7Li", "quadrupole_coupling_size_MHz": 0.067, "highest_NQR_line_MHz": 0.039}, "Ba1": {"Vzz_1e21_V_per_m2": -8.02, "asymmetry": 0.05, "isotope": "137Ba", "quadrupole_coupling_size_MHz": 45.8, "highest_NQR_line_MHz": 22.9}, "Ba2": {"Vzz_1e21_V_per_m2": 4.79, "asymmetry": 0.79, "isotope": "137Ba", "quadrupole_coupling_size_MHz": 27.3, "highest_NQR_line_MHz": 15.0}, "Sb1": {"Vzz_1e21_V_per_m2": -23.9, "asymmetry": 0.13, "Vzz_axis": "at 62° to its shortest bond (to Se)", "isotope": "121Sb", "quadrupole_coupling_size_MHz": 313, "highest_NQR_line_MHz": 93.7}, "Sb2": {"Vzz_1e21_V_per_m2": -23.0, "asymmetry": 0.13, "Vzz_axis": "at 57° to its shortest bond (to Se)", "isotope": "121Sb", "quadrupole_coupling_size_MHz": 302, "highest_NQR_line_MHz": 90.4}, "Se1": {"Vzz_1e21_V_per_m2": 33.1, "asymmetry": 0.0}, "Se2": {"Vzz_1e21_V_per_m2": 33.5, "asymmetry": 0.07}, "Se3": {"Vzz_1e21_V_per_m2": 32.7, "asymmetry": 0.07}, "Se4": {"Vzz_1e21_V_per_m2": 32.4, "asymmetry": 0.05}}}, "structure": {"cell": {"a": 12.152, "b": 12.715, "c": 9.096}, "sites": [["Li", "8i", 0.2327, 0.1842, 0.2448], ["Ba", "4g", 0.0068, 0.334, 0], ["Ba", "4h", 0.1713, 0.9808, 0.5], ["Sb", "4g", 0.2023, 0.9648, 0], ["Sb", "4h", 0.0019, 0.7157, 0.5], ["Se", "4g", 0.2357, 0.765, 0], ["Se", "4h", 0.2146, 0.7288, 0.5], ["Se", "8i", 0.0223, 0.1523, 0.2858], ["Se", "8i", 0.1607, 0.5051, 0.2096]], "relaxed_in": "r²SCAN+rVV10", "starting_structure": "a measured one from the Crystallography Open Database"}, "ground_state": {"method": "r²SCAN+rVV10", "program": "dft", "energy_above_hull_meV_per_atom": 0, "magnetic_order": "none"}, "notes_on_the_results": {"notes": ["By Löwdin's projections, Sb1's p orbital along the axis of Vzz holds 1.06 electrons, and the two across it 0.78 each on average; Sb2's p orbital along the axis of Vzz holds 1.06 electrons, and the two across it 0.78 each on average. These counts move charge from anions to cations, so they compare only between sites with like neighbours, and to about 0.03 electron. In our tests such counts followed large changes of a gradient, but not always those of about 10%.", "Where the asymmetry is near 1, Vzz's sign and axis say little."]}, "run_times": {"this_property": ["r²SCAN+rVV10 single point with electric field gradients (48 atoms, 36 k-points): 98 s on 16 vCPUs (Intel Xeon).", "r²SCAN+rVV10 single point (48 atoms, 36 k-points): 2.4 min on 16 vCPUs (Intel Xeon).", "Together these used 64 vCPU-minutes."]}}